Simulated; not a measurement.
{"formula": "BaSrFeO4", "space_group": "Cmcm", "property": "magnetic ordering temperature, exchange couplings and magnons", "method": {"name": "r²SCAN linear response, with a classical Monte Carlo", "program": "The DFT code and UppASD 6.0.2"}, "notes": ["These values belong to the calculated collinear order, which may well not be the real one, and another order would have others.", "The spins are turned slightly, with all the electrons free to relax, and the energy is mapped on E = −Σ J e·e over pairs of unit vectors, so a positive J favours parallel spins.", "The response leaves out the U with which the crystal was relaxed.", "The model leaves out anisotropy, which can hold a collinear order against a small gain.", "The Curie–Weiss temperature is much rougher than an ordering temperature, and can have the wrong sign where couplings compete.", "A coupling's neighbours are the number of such pairs that an atom of its first site has, on average.", "An element's sites are numbered as they come in the structure.", "The remaining notes are on the crystal's structure and ground state.", "r²SCAN+U can choose the wrong magnetic order, or give one to a crystal that really has none."], "caution": "Some of these results are doubtful; see the notes after them.", "values": {"curie_temperature_K": null, "mean_field_temperature_K": 748, "curie_weiss_temperature_K": 746, "model_keeps_the_order": false, "magnon_bandwidth_meV": null, "mean_spins_with_what_they_induce_μB": {"Fe": 3.87}, "chief_couplings": [{"pair": "Fe–Fe", "distance_Å": 3.94, "neighbours": 4, "J_meV": 62.3}, {"pair": "Fe–Fe", "distance_Å": 5.57, "neighbours": 4, "J_meV": -1.9}, {"pair": "Fe–Fe", "distance_Å": 6.96, "neighbours": 4, "J_meV": 0.2}, {"pair": "Fe–Fe", "distance_Å": 7.88, "neighbours": 4, "J_meV": -9.4}, {"pair": "Fe–Fe", "distance_Å": 11.82, "neighbours": 4, "J_meV": -4.7}]}, "structure": {"cell": {"a": 5.57, "b": 12.766, "c": 5.572}, "sites": [["Ba", "4c", 0, 0.1026, 0.25], ["Sr", "4c", 0, 0.3871, 0.25], ["Fe", "4c", 0, 0.7479, 0.25], ["O", "4c", 0, 0.5943, 0.25], ["O", "4c", 0, 0.8973, 0.25], ["O", "8d", 0.25, 0.25, 0]], "relaxed_in": "r²SCAN+U (U = 2.5 eV on Fe)", "starting_structure": "a calculated one from the Alexandria database"}, "ground_state": {"method": "r²SCAN+U", "program": "dft", "energy_above_hull_meV_per_atom": null, "magnetic_order": "ferromagnetic", "kind_of_order_is_decided_in_this_method": false}, "notes_on_the_results": {"notes": ["An oxide or a halide without a gap is often a false metal, whose couplings can be far from the real crystal's.", "In this calculation it is a metal. The moment on O3 (0.15 μB) counts as induced, and not as a spin. Induced moments are by Hirshfeld's partitioning.", "All of one atom's couplings add up to: Fe +193 meV. The model fades them out between 12 and 24 Å, and each sum is of the faded ones, though the chief couplings are given whole.", "Cooled in UppASD, the model ends in a spiral with a period of about 50 Å, 0.35 meV per spin below this order. That gain is 0.4% of the cooled state's energy. In that state the Fe–Fe pairs at 3.94 Å that are parallel in this order have a mean cosine of +0.94, and the Fe–Fe pairs at 11.82 Å that are parallel in this order have a mean cosine of +0.50.", "In a classical Monte Carlo (UppASD) the cooled state orders at 92 K, against 748 K in mean field. Since that state isn't the collinear order that was calculated, only the mean-field figure, which is nearly the same for both, is given as a value. Even in long runs the order was lost and came back on heating, so the Monte Carlo's figure isn't settled, and isn't given as a value.", "The response is on a k-mesh of 576 points, with a smearing of 0.1 eV.", "A metal's distant couplings converge slowly. In our test on 142 metals of up to 16 atoms, by the force theorem, a k-mesh 1.5 times as fine, with the couplings faded out by 36 Å, changed the mean-field temperature by a median 1%. It changed those stiffnesses and magnon speeds that we would give as values by a median 3%, and one in ten by over 14%, and it reversed the order's stability against small turns in 9 of the metals.", "The remaining notes are on the crystal's structure and ground state.", "The energy above the hull isn't given, since it didn't pass our checks.", "The magnetic order is undecided, since the lowest states are too close to rank with confidence.", "The crystal comes out as a metal with its U, which suits insulators: a U favours moments, and an order of charges or orbitals that would open a gap can be missed."]}, "run_times": {"this_property": ["r²SCAN single point (14 atoms, 96 k-points, spin-polarised, light settings): 31 s on 4 vCPUs (AMD EPYC).", "r²SCAN single point with exchange couplings (14 atoms, 576 k-points, spin-polarised): 4.6 min on 8 vCPUs (Intel Xeon).", "UppASD, classical Heisenberg Monte Carlo temperature scan with the model's ground state (2 spins and 610 couplings per cell, supercells of some thousands of spins): 4.2 min on 2 vCPUs (AMD EPYC).", "UppASD, classical Heisenberg Monte Carlo temperature scan with the model's ground state, repeated with runs 16 times as long (2 spins and 610 couplings per cell, supercells of some thousands of spins): 18 min on 16 vCPUs (AMD EPYC).", "Together these used 5.7 vCPU-hours."]}}